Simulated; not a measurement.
{"property": "core-level binding energies and their shifts (XPS)", "surface": "β-Si₃N₄(0001) with 6.0 NH₂ and 6.0 NH per nm²", "species": "What this step leaves on the surface.", "step": "Co-reactant's ligand exchange, on β-Si₃N₄(0001) with 6.0 NH₂ and 6.0 NH per nm²: first MoF₆ binds at N–H and loses F as HF; and in this step N₂H₄ replaces the grafted group's F with NHNH₂, releasing HF", "equation": "N–MoF₅* + N₂H₄ → N–MoF₄(NHNH₂)* + HF", "notation": "A star marks what is bound to the surface. The atoms before a grafted atom count the surface's hydrogens that its ligands have taken, and it may be bonded to more.", "molecules": ["MoF₆, molybdenum hexafluoride", "N₂H₄, hydrazine", "HF, hydrogen fluoride"], "structure_from": "r²SCAN+rVV10 in our DFT code relaxed it, after a search with a learned potential. In that functional the step's energy is +0.02 eV, where a negative one is downhill. That doesn't show that the step occurs, and the product may have lower forms.", "series": ["Core levels after a step on several surfaces: first MoF₆ binds at X–H and loses F as HF; and in this step N₂H₄ replaces the grafted group's F with NHNH₂, releasing HF, changing the surface", "Core levels after a step on β-Si₃N₄(0001) with 6.0 NH₂ and 6.0 NH per nm²: first MF₆ binds at N–H and loses F as HF; and in this step N₂H₄ replaces the grafted group's F with NHNH₂, releasing HF, changing the central atom M", "Core levels after a step on β-Si₃N₄(0001) with 6.0 NH₂ and 6.0 NH per nm²: first MoF₆ binds at N–H and loses F as HF; and in this step HY replaces the grafted group's F with Y, releasing HF, changing the molecule HY"], "slab": "The slab was cut from the bulk crystal, with five atomic planes. Its lowest layers are held at the bulk's places, and their cut bonds are capped with H. Its top was annealed with the learned potential PET-MAD-S 1.6, and r²SCAN+rVV10 then chose among several forms. Here its cell has 45 Si, 71 N, 47 H, Mo and 4 F in all, on 1.50 nm², which makes 0.67 of the added species per nm². The crystal's own narrow channels run straight through the slab, to its held back.", "definition": "A binding energy is the energy that takes one electron out of that atom's core shell, with the other electrons relaxed and the nuclei held, as in the main line of an X-ray photoelectron spectrum (XPS). It counts from the clean face's vacuum level, with the substrate's own lines held where they are on the clean face, as spectra are aligned in practice. A measured spectrum counts from the sample's Fermi level, and so lies several eV lower, so it's the distances between the lines here, the substrate's included, that compare with one. A shift is this line less the other, so that a positive one is a higher binding energy. Its initial-state part is the change in the depth of the shell's Kohn–Sham level without a hole, and its final-state part is the rest, which is negative where the hole is better screened. Satellites, multiplets and vibrations are left out.", "method": "Plane-wave PAW DFT in VASP 6.6.1, in r²SCAN, HSE06 and PBEsol, all on that one structure, with a cutoff of 450 eV, real-space projectors, Gaussian smearing of 0.05 eV, the Γ point, and the Coulomb kernel cut off across the vacuum. The PAW files are Si_GW, N_GW, H, Mo_sv and F. Each energy is the difference of two self-consistent total energies, with and without the hole (ΔSCF). The hole is spherical and has no spin, and the rest of the core is frozen. The runs have no spin. The electron leaves the slab. Our own classical correction turns the thin slab, with a hole in every cell, into a thick solid with one hole. It treats the hole as a charge in a layered dielectric (after Komsa and Pasquarello, Phys. Rev. Lett. 110, 095505, 2013), whose permittivity is the slab's own answer to a field in r²SCAN. With a hole the bands' fillings are held, with few or no empty bands, so VASP's warnings of too few bands and of their order are expected. The energy is minimised until a step gains under 3 meV, or for at most 16 steps (twice, if those still gain over 30), in PBEsol from the ground state's orbitals, and then in each other functional from the last one's. That aims at the state which grows out of the ground state, though where the hole pulls an empty level down, electrons can drift into it. Charges are Bader's, from critic2, and count the hole's own. They're only a rough guide to a shift, since a hole makes its atom's basin swell, and the border between two atoms of one element moves easily. So a species' gain of Bader electrons overstates what the hole draws from the slab, most of all where its atom is bonded to the surface. A bond here is a distance within about 0.4 Å of the sum of two covalent radii.", "scale": "", "known_errors": "Our lab check was on OH, water and small molecules on oxides, half of them on TiO₂. r²SCAN missed 14 measured shifts between two lines of one element in one sample by 0.30 eV on average, or 11% of their mean size (HSE06 by 0.31 eV and PBEsol by 0.29 eV), and by 1.1 at most, and had the right sign in 14 of the 14 of 0.2 eV or more. It missed 4 distances between lines of unlike elements by 0.34 eV on average, or 0.16% (HSE06 by 0.26 eV and PBEsol by 0.53 eV), and by 0.5 at most. That met our own marks. It had no case like this one, with such a species on this sort of substrate, so these values' errors may be larger. A transition metal's own line in a compound is less sure: r²SCAN missed 6 measured shifts of Ti, Cr, Fe and Co between gases by 0.45 eV on average, or 18% (HSE06 by 0.30 eV). The scale of Mo is set in a metallic crystal, and carries over to other materials less well. On such scales r²SCAN's binding energies of gases were off from measurements by -0.1 to +0.1 eV for Sn, -1.2 to -0.3 eV for Ti, -1.1 to -0.3 eV for Cr, +0.3 to +0.4 eV for Fe and +0.2 to +0.9 eV for Co (at most 0.3%), and no other element was tested. A distance between such a line and another element's has that error too, and shifts between like compounds should be surer. On the molecules by which we chose the PAW files, r²SCAN's shifts differed on average from those of all-electron PySCF, whose whole core relaxes, by 0.17 eV for Mo (3%; 4 molecules; 0.04 eV in the final-state part alone), 0.03 eV for F (3%; 8 molecules; 0.01 eV in the final-state part alone), 0.04 eV for N (1%; 8 molecules; 0.02 eV in the final-state part alone) and 0.18 eV for Si (7%; 6 molecules; 0.11 eV in the final-state part alone). In tests on a few insulators and semiconductors, a line moved by 0.03 eV on average and 0.16 at most with the holes twice as far apart, at the same coverage (21 holes, in PBEsol); by 0.03 eV on average and 0.10 at most with a thicker slab (9 holes, in PBEsol); by 0.01 eV on average and 0.08 at most with a finer k-mesh (15 holes, in PBEsol); by 0.03 eV on average and 0.13 at most with a cutoff of 600 eV and exact projectors (9 holes, in r²SCAN). Between our thin slabs of one compound, the distance of the substrate's own lines from each other varies by up to about 0.4 eV (0.7 in SrTiO₃). No shift of a surface species from a free molecule was checked against measurements, and such a one also has the error of the face's vacuum level. The lines are for this coverage, and include the field of the species in the other cells. In three PBEsol tests outside metals, a quarter of the coverage moved a line by 0.14 to 0.37 eV, or 14 to 27% of the species' change to the vacuum level. A line also depends on its structure: bonds 0.02 Å shorter moved one molecule's Hf 4f by 0.22 eV.", "substrate": {"about": "Its own lines are of a hole on one atom near the clean slab's middle, which is only 4 Å under its outermost atoms, moved by their initial-state shifts to the mean of that element's atoms there.", "binding_energy_eV": {"Si 2p3/2": {"r²SCAN": 104.67, "HSE06": 104.68, "PBEsol": 104.55}, "N 1s": {"r²SCAN": 400.42, "HSE06": 400.44, "PBEsol": 400.55}}, "standard_deviation_of_those_atoms'_levels_in_r²SCAN_eV": {"Si": 0.05, "N": 0.1}, "electronic_permittivity_in_the_slab's_middle_in_r²SCAN": 4.1, "change_of_the_vacuum_level_from_the_clean_face's_in_r²SCAN_eV": 1.25}, "lines": [{"line": "Mo 3d5/2", "atom": "Mo1", "which_is": "Mo in F4H3MoN2, bonded to 4 F and N, and to N of the surface", "atoms_like_it_with_itself": 1, "bond_lengths_ang": {"F": [1.94, 1.95, 1.96, 1.97], "N": [1.95], "surface N": [1.77]}, "height_over_the_clean_face's_outermost_heavy_atom_ang": 1.5, "doubt": "Its energy was slow to settle, probably as electrons drifted into a level that the hole pulls down. So every functional's value may include some or all of that transfer, and a measured line may be split, or lie higher. The functionals differ by over 1 eV, which is far more than usual.", "binding_energy_eV": {"r²SCAN": 235.22, "HSE06": 235.97, "PBEsol": 234.78}, "shifts": [{"from": "free MoF6's Mo bonded to 6 F", "eV": {"r²SCAN": -8.45, "HSE06": -8.86, "PBEsol": -8.14}, "initial-state_part_in_r²SCAN_eV": -6.0, "final-state_part_in_r²SCAN_eV": -2.45}], "in_r²SCAN": {"bader_charge_without_and_with_the_hole_e": [2.7, 2.37], "species'_gain_of_bader_electrons_with_the_hole": 0.62, "correction_for_the_hole's_images_already_included_eV": 2.28}}, {"line": "F 1s", "atom": "F2", "which_is": "F in F4H3MoN2, bonded to Mo", "atoms_like_it_with_itself": 1, "bond_lengths_ang": {"Mo": [1.96]}, "hydrogen_bonds": ["accepted from N, 1.94 Å from the H"], "height_over_the_clean_face's_outermost_heavy_atom_ang": 3.2, "binding_energy_eV": {"r²SCAN": 687.12, "HSE06": 687.06, "PBEsol": 687.19}, "shifts": [{"from": "free MoF6's F bonded to Mo", "eV": {"r²SCAN": -6.03, "HSE06": -6.16, "PBEsol": -5.91}, "initial-state_part_in_r²SCAN_eV": -5.0, "final-state_part_in_r²SCAN_eV": -1.03}], "in_r²SCAN": {"bader_charge_without_and_with_the_hole_e": [-0.69, 0.01], "species'_gain_of_bader_electrons_with_the_hole": 0.35, "correction_for_the_hole's_images_already_included_eV": 2.44}}, {"line": "F 1s", "atom": "F3", "which_is": "F in F4H3MoN2, bonded to Mo", "atoms_like_it_with_itself": 3, "bond_lengths_ang": {"Mo": [1.97]}, "hydrogen_bonds": ["accepted from N, 2.20 Å from the H", "accepted from N, 2.09 Å from the H"], "height_over_the_clean_face's_outermost_heavy_atom_ang": 0.6, "binding_energy_eV": {"r²SCAN": 687.36, "HSE06": 687.26, "PBEsol": 687.4}, "shifts": [{"from": "free MoF6's F bonded to Mo", "eV": {"r²SCAN": -5.78, "HSE06": -5.95, "PBEsol": -5.7}, "initial-state_part_in_r²SCAN_eV": -4.56, "final-state_part_in_r²SCAN_eV": -1.22}], "in_r²SCAN": {"bader_charge_without_and_with_the_hole_e": [-0.72, -0.01], "species'_gain_of_bader_electrons_with_the_hole": 0.19, "range_of_the_like_atoms'_initial-state_shifts_from_this_one_eV": [-0.02, 0.28], "correction_for_the_hole's_images_already_included_eV": 2.24}}, {"line": "N 1s", "atom": "N4", "which_is": "N in F4H3MoN2, bonded to H, N and Mo", "atoms_like_it_with_itself": 1, "bond_lengths_ang": {"H": [1.01], "N": [1.38], "Mo": [1.95]}, "height_over_the_clean_face's_outermost_heavy_atom_ang": 2.6, "doubt": "Its energy was slow to settle, probably as electrons drifted into a level that the hole pulls down. So every functional's value may include some or all of that transfer, and a measured line may be split, or lie higher. ", "binding_energy_eV": {"r²SCAN": 403.04, "HSE06": 403.1, "PBEsol": 403.11}, "shifts": [{"from": "the substrate's own line", "eV": {"r²SCAN": 2.62, "HSE06": 2.66, "PBEsol": 2.56}, "initial-state_part_in_r²SCAN_eV": 2.62, "final-state_part_in_r²SCAN_eV": 0.0}, {"from": "free N2H4's N bonded to 2 H and N", "eV": {"r²SCAN": -2.91, "HSE06": -2.9, "PBEsol": -2.89}, "initial-state_part_in_r²SCAN_eV": 0.11, "final-state_part_in_r²SCAN_eV": -3.02}], "in_r²SCAN": {"bader_charge_without_and_with_the_hole_e": [-0.73, -0.9], "species'_gain_of_bader_electrons_with_the_hole": 0.3, "correction_for_the_hole's_images_already_included_eV": 2.33}}, {"line": "N 1s", "atom": "N5", "which_is": "N in F4H3MoN2, bonded to 2 H and N", "atoms_like_it_with_itself": 1, "bond_lengths_ang": {"H": [1.01, 1.02], "N": [1.38]}, "hydrogen_bonds": ["donated to F, 1.94 Å from the H"], "height_over_the_clean_face's_outermost_heavy_atom_ang": 4.0, "binding_energy_eV": {"r²SCAN": 403.62, "HSE06": 403.6, "PBEsol": 403.63}, "shifts": [{"from": "the substrate's own line", "eV": {"r²SCAN": 3.2, "HSE06": 3.17, "PBEsol": 3.08}, "initial-state_part_in_r²SCAN_eV": 2.31, "final-state_part_in_r²SCAN_eV": 0.89}, {"from": "free N2H4's N bonded to 2 H and N", "eV": {"r²SCAN": -2.34, "HSE06": -2.39, "PBEsol": -2.38}, "initial-state_part_in_r²SCAN_eV": -0.2, "final-state_part_in_r²SCAN_eV": -2.14}], "in_r²SCAN": {"bader_charge_without_and_with_the_hole_e": [-0.74, -0.93], "species'_gain_of_bader_electrons_with_the_hole": 0.27, "correction_for_the_hole's_images_already_included_eV": 2.52}}, {"line": "N 1s", "atom": "N6", "which_is": "surface N bonded to Si, and to Mo of the species", "atoms_like_it_with_itself": 1, "bond_lengths_ang": {"Si": [1.73], "species Mo": [1.77]}, "hydrogen_bonds": ["accepted from N, 1.86 Å from the H"], "height_over_the_clean_face's_outermost_heavy_atom_ang": 0.0, "binding_energy_eV": {"r²SCAN": 400.67, "HSE06": 400.83, "PBEsol": 400.82}, "shifts": [{"from": "the substrate's own line", "eV": {"r²SCAN": 0.25, "HSE06": 0.4, "PBEsol": 0.27}, "initial-state_part_in_r²SCAN_eV": 0.71, "final-state_part_in_r²SCAN_eV": -0.46}], "in_r²SCAN": {"bader_charge_without_and_with_the_hole_e": [-1.48, -1.26], "correction_for_the_hole's_images_already_included_eV": 2.28}}, {"line": "N 1s", "atom": "N7", "which_is": "surface N bonded to 2 H and 2 Si", "atoms_like_it_with_itself": 1, "bond_lengths_ang": {"H": [1.04, 1.04], "Si": [1.81, 1.83]}, "hydrogen_bonds": ["donated to N, 2.14 Å from the H", "donated to N, 1.86 Å from the H"], "height_over_the_clean_face's_outermost_heavy_atom_ang": -1.4, "binding_energy_eV": {"r²SCAN": 403.13, "HSE06": 403.18, "PBEsol": 403.06}, "shifts": [{"from": "the substrate's own line", "eV": {"r²SCAN": 2.71, "HSE06": 2.75, "PBEsol": 2.51}, "initial-state_part_in_r²SCAN_eV": 2.2, "final-state_part_in_r²SCAN_eV": 0.51}], "in_r²SCAN": {"bader_charge_without_and_with_the_hole_e": [-1.8, -1.55], "correction_for_the_hole's_images_already_included_eV": 2.05}}], "agreement_of_the_functionals": {"shifts_whose_sign_they_agree_on": 9, "shifts_whose_sign_they_disagree_on": 0, "their_mean_span": "0.21 eV, or 6% of the shifts' mean size"}, "clean_face's_top_atoms'_binding_energies_in_r²SCAN_eV": ["N bonded to 2 H and Si, 0.0 Å deep: 402.16", "N bonded to H and 2 Si, 1.5 Å deep: 400.95", "N bonded to 3 Si, 1.2 Å deep: 400.59", "N bonded to 3 Si, 2.9 Å deep: 400.64"], "structure": {"about": "In Å, with z along the outward normal. The atoms with lines are numbered, and the rest of the species and the slab's nearest atoms follow.", "cell_ang": [[13.158, 0.0, 0.0], [-6.579, 11.395, 0.0], [0.0, 0.0, 23.0]], "atoms": ["Mo1 0.00 0.00 0.00", "F2 0.79 -0.35 1.76", "F3 1.62 -0.73 -0.85", "N4 -1.46 0.62 1.14", "N5 -1.61 0.46 2.50", "N6 -0.83 0.49 -1.48", "N7 -0.63 -1.89 -2.90", "F 1.06 1.62 0.07", "F -0.53 -1.87 0.00", "H -2.30 1.02 0.75", "H -0.71 0.16 2.87", "H -1.92 1.31 2.94", "H 0.23 -2.11 -2.36", "H -1.06 -1.17 -2.29", "Si -1.29 1.41 -2.88", "Si -0.12 -1.00 -4.39", "Si -1.73 -3.35 -2.88", "H 3.60 -0.04 -0.89", "H 0.81 -3.35 -0.72", "H 1.18 3.61 -0.62", "H -2.14 -3.22 -0.61", "H 1.68 1.05 -2.13", "H 3.13 -1.69 -2.21", "H 2.40 -3.24 -1.22", "N -0.62 -4.63 -2.75", "H -4.12 0.44 -1.26", "N -2.62 -3.19 -4.34", "N -0.63 2.98 -2.74", "H 3.54 1.56 -1.20", "N 1.57 -0.83 -4.26", "N -0.89 0.53 -4.33", "N -2.98 1.58 -2.95", "N -2.69 -3.28 -1.47", "N -0.64 -1.85 -5.79", "N 4.10 0.72 -1.34", "N 1.48 -3.58 -1.43"]}, "run_times": ["the ground state of a slab in VASP, in PBEsol and then r²SCAN and then HSE06, with its answer to a field (168 atoms): 1,410 s on 16 vCPUs (Intel Xeon).", "a core hole of a slab in VASP, in PBEsol and then r²SCAN and then HSE06, 7 runs (168 atoms): 712 to 1,675 s each on 16 vCPUs (AMD EPYC, Intel Xeon)."]}